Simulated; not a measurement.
{"formula": "Na5Al3F14", "space_group": "P4/mnc", "property": "relaxed structure and ground state", "method": {"name": "PBEsol", "program": "VASP 6.6.1", "in_general": "The crystal is relaxed with density functional theory in VASP, a plane-wave PAW code, using PBEsol, a GGA functional, with spin. DFT starts from a learned potential's guess (PET-MAD or PET-OMat) where that lies near the starting structure, and from the starting structure too where the guess goes far. A few collinear magnetic orders are tried wherever a moment survives, and the relaxation keeps the starting symmetry unless such an order lowers it. All this is at 0 K, for perfectly ordered crystals, without zero-point energy, spin–orbit coupling, a Hubbard U or long-range dispersion forces. VASP gives the energies, forces and stresses, and our own optimiser moves the atoms and the cell, with the stress corrected for the finite cutoff."}, "structure": {"cell": {"a": 7.021, "c": 10.449}, "sites": [["Na", "2a", 0, 0, 0], ["Na", "8g", 0.2219, 0.7219, 0.25], ["Al", "2b", 0, 0, 0.5], ["Al", "4c", 0, 0.5, 0], ["F", "4e", 0, 0, 0.328], ["F", "8h", 0.2522, 0.5697, 0], ["F", "16i", 0.0384, 0.3199, 0.1204]], "relaxed_in": "PBEsol", "starting_structure": "a measured one from the Crystallography Open Database", "before_relaxation": {"space_group": "P4/mnc", "cell": {"a": 7.014, "c": 10.402}, "sites": [["Na", "2a", 0, 0, 0], ["Na", "8g", 0.2232, 0.7232, 0.25], ["Al", "2b", 0, 0, 0.5], ["Al", "4c", 0, 0.5, 0], ["F", "4e", 0, 0, 0.3289], ["F", "8h", 0.2523, 0.5642, 0], ["F", "16i", 0.0364, 0.3206, 0.1198]]}}, "values": {"volume_Å3_per_atom": 11.71, "density_g_per_cm3": 2.98, "formation_energy_eV_per_atom": -3.245, "band_gap_eV": 6.64, "least_direct_gap_eV": 6.67, "magnetic_order": "none"}, "measured": ["Measured at an unlisted temperature: a = 7.014 Å and c = 10.402 Å (Jacoboni et al., Journal of Solid State Chemistry, 1981; COD 9012139). The relaxed volume is 0.7% larger. In the measured cell, the relaxed fractional coordinates put every atom within 0.04 Å of its measured place."], "notes_on_the_results": {"notes": ["Relaxed Na₅Al₃F₁₄: space group P4/mnc, 44 atoms in the primitive cell, 11.71 Å³ per atom, 2.98 g/cm³", "Neighbours: Na1 has 8 F at 2.59 Å [distorted NaF₈ cube]. Na2 has 8 F (4 at 2.27 to 2.29 and 4 at 2.63 to 2.83 Å) [2 more F at 3.39 Å]. Al1 and Al2 have 6 F at 1.80 to 1.84 Å [AlF₆ octahedron]. F1 has 1 Al at 1.80 Å and 4 Na at 2.63 Å. F2 has 2 Al at 1.81 and 1.84 Å (149° apart) and 2 Na at 2.83 Å. F3 has 1 Al at 1.80 Å and 3 Na (1 at 2.27, 1 at 2.29 and 1 at 2.59 Å). The shortest Na–Al distance is 3.42 Å, Al–Al 3.51 Å and Na–Na 3.53 Å.", "Formation energy: −3.245 eV per atom, from bcc Na (space group Im-3m), fcc Al (space group Fm-3m) and F₂ molecules.", "Magnetism: no moments survive from a start with parallel spins.", "Band gap (PBEsol): 6.64 eV, indirect, from M to Γ. The least direct gap is 6.67 eV, at Γ."]}, "run_times": {"this_calculation": ["The learned potential PET-MAD, first guess at the structure, which DFT may not use (44 atoms): 10 s on 4 vCPUs (Intel Xeon).", "VASP, PBEsol single point, 2 runs (44 atoms): 2.6 min (36 k-points) and 3.1 min (18 k-points, spin-polarised, light settings) on 32 vCPUs (AMD EPYC).", "The learned potential PET-OMat, finite-difference Hessian to precondition DFT's relaxation (44 atoms): 11 s on 4 vCPUs (Intel Xeon).", "VASP, PBEsol relaxation (44 atoms, 18 k-points, 7 steps): 5.4 min on 32 vCPUs (Intel Xeon).", "VASP, PBEsol single point with band energies (44 atoms, 36 k-points, bands at 50 k-points): 4.8 min on 32 vCPUs (Intel Xeon).", "Together these used 8.5 vCPU-hours."]}}